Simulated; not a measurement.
{"formula": "K3V2MoO8", "space_group": "P-3m1", "property": "refractive index and optical absorption", "method": {"name": "r²SCAN+U by independent particles, moved to HSE06's gap, without excitons, local fields, phonons or spin–orbit coupling", "program": "dft", "known_error": "We have no test on magnets, and in our tests on 54 other crystals with direct gaps over 1.2 eV, it missed the refractive index measured below the gap by 3% on average."}, "notes": ["In a magnet one shift for all transitions is crude, and those within an ion's own shell, which colour many such crystals, are missing. Its magnetic order, with its orbitals, has less symmetry than the given structure, and so adds to any difference between polarisations. Domains, or warmth, would average that part out.", "The onsets share the error of HSE06's gap. In our one test on a magnet of a 4d or 5d metal HSE06's gap was about 2 eV wider than the measured one, and in 44 magnetic insulators of 3d metals it missed by 0.7 eV on average.", "The remaining notes are on the crystal's structure and ground state.", "The gap in r²SCAN+U may be too narrow, but a U on Mo or W can also open a gap in a crystal that is really a metal.", "r²SCAN+U can choose the wrong magnetic order, or give one to a crystal that really has none."], "caution": "Some of these results are doubtful; see the notes after them.", "values": {"refractive_index_at_long_wavelengths": 2.11, "electronic_permittivity": 4.47, "refractive_index_at_589_nm": 2.37, "refractive_index_at_589_nm_by_polarisation": {"across c": 2.41, "along c": 2.29}, "birefringence_at_long_wavelengths": 0.014, "birefringence_at_589_nm": 0.124, "abbe_number": null, "onset_of_direct_absorption_at_1_per_μm_eV": 2.37, "onset_above_band_gap_eV": 0.25, "onset_of_direct_absorption_at_10_per_μm_eV": 2.52, "direct_absorption_at_589_nm_per_μm": 0, "efficiency_of_an_ideal_solar_cell_0.5_μm_thick_by_direct_absorption_percent": 13.0}, "structure": {"cell": {"a": 5.742, "c": 7.408}, "sites": [["K", "1a", 0, 0, 0], ["K", "2d", "1/3", "2/3", 0.3198], ["V", "2d", "1/3", "2/3", 0.752], ["Mo", "1b", 0, 0, 0.5], ["O", "2d", "1/3", "2/3", 0.9744], ["O", "6i", 0.1701, 0.8299, 0.669]], "relaxed_in": "r²SCAN+U (U = 1 eV on V and 2.7 eV on Mo)", "starting_structure": "a calculated one from the Alexandria database"}, "ground_state": {"method": "r²SCAN+U", "program": "dft", "energy_above_hull_meV_per_atom": 0, "magnetic_order": "antiferromagnetic"}, "notes_on_the_results": {"notes": ["The least direct gap is 2.36 eV, as in HSE06. The band gap in HSE06 is 2.11 eV, and without phonons nothing is absorbed between the two.", "The transition across r²SCAN+U's least direct gap is weak: its Kane energy 2|p|²/m is 0.13 eV, as a mean over polarisations (0.15 across c and 0.10 along c). The first transition at that point whose mean Kane energy is 1 eV or more lies 2.37 eV higher.", "Some polarisation reaches 1 per μm at 2.36 eV, and at 2.53 eV all of them do, a spread of 0.16 eV. By axis, it is first reached at 2.36 eV across c and 2.38 eV along c.", "Up to 9 eV, the mean ε₂, smoothed by 0.1 eV, has 5 peaks, of which the lowest in energy and the most prominent are 3.9 at 2.8 eV, 4.1 at 4.6 eV, 4.5 at 5.5 eV and 4.9 at 8.2 eV.", "The mean index rises by 0.6745 from 656 to 486 nm, for an Abbe number of 2.0, which doesn't count, since the crystal absorbs at or near those wavelengths.", "Sunlight (AM1.5G) offers 12.2 mA/cm² above the band gap of 2.11 eV, of which a film 500 nm thick on a mirror, with no reflection at its front, absorbs 7.8 by direct transitions. With only the radiative loss of a perfect absorber with that gap, a film's efficiency would be 13.0%.", "The order of its spins splits polarisations that the given structure makes alike, so the spread of the onsets is unsure, and the birefringence may owe something to that order.", "HSE06 can hold up moments and open a false gap in a compound of a 4d or 5d metal that is really a metal, as many ruthenates and molybdates are.", "The remaining notes are on the crystal's structure and ground state.", "A non-collinear magnetic order, of which none was calculated, is likely to be lower."]}, "run_times": {"this_property": ["HSE06 single point with band energies (28 atoms, 30 k-points, bands at 6 k-points, spin-polarised): 88 s on 16 vCPUs (AMD EPYC).", "PBEsol+U single point (28 atoms, 9 k-points, spin-polarised): 16 s on 4 vCPUs (Intel Xeon).", "HSE06 single point (28 atoms, 30 k-points, spin-polarised): 91 s on 16 vCPUs (Intel Xeon).", "r²SCAN+U single point with independent-particle optics (28 atoms, 144 k-points, 234 bands, k·p interpolation between the k-points, spin-polarised): 2.7 min on 16 vCPUs (Intel Xeon).", "r²SCAN+U single point with independent-particle optics (28 atoms, 144 k-points, 1 k-point for the optics, 71 empty bands, spin-polarised): 2.0 min on 16 vCPUs (Intel Xeon).", "Together these used 2.1 vCPU-hours."]}}